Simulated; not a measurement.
{"material": "amorphous As₂₀Ge₁₆Te₃₅Se₂₉", "family": "selector and phase-change alloys", "design": {"base": "Te", "second": "Se", "second_percent": 29, "third": "Ge", "third_percent": 16, "fourth": "As", "fourth_percent": 20}, "nominal_atomic_percent": {"As": 20.0, "Ge": 16.0, "Se": 29.0, "Te": 35.0}, "method": "One cell of this glass, which learned potentials quenched from the melt and DFT then relaxed. One cell's values scatter about the glass's. The melts were cooled under a load, which was chosen to bring six trial glasses near their measured densities. So fast a quench leaves more disorder than a real glass has, and the composition may really crystallise or unmix. VASP then calculated the cells in r²SCAN+rVV10 at one k-point, without spin. A cell counts as relaxed if no force is over 0.15 eV/Å. A learned potential proposes how the ions follow a strain or a field, and directions in which it slides are pinned. That can leave one cell's modulus a fifth too high. The moduli are Voigt's averages, an upper bound. Neighbours are counted within 0.4 Å of the sum of their covalent radii but not across four-membered rings, and their means are over the atoms. The mean bond length averages each kind of bond's median. The formation energy is from the elements' crystals and molecules, whose runs had their own cutoff and k-meshes, with no correction. The electrons' responses are plain r²SCAN's. The spectrum is of independent electrons on a finer mesh, with the empty bands raised by HSE06's shift. Tauc's line is fitted where α is 100,000 to 400,000 per cm. The index is at 1550 nm, from that spectrum alone. The index leaves out the defects' absorption, below the Tauc gap or under 0.25 eV in r²SCAN. A nearly gapless cell's index can be a fifth from the others'.", "check_against_measurements": {"summary": "Against measurements on chalcogenide films and glasses, this method's mean error, and its root-mean-square error in a change, were: density 3% low and 4% (32 cases, and 1 with no value); Young's modulus 14% low and 20% (32 cases); index 7% high and 11% (18 cases); dielectric constant κ 4% high and 24% (8 cases, and 2 with no value); Tauc gap 22% low and 29% (27 cases). Over amorphous materials of all sorts, they were 1% high and 2% for 50 bond lengths, and 1% high and 13% for 53 coordination numbers. Between like materials the Tauc gap did no better than predicting no change. There were too few cases to judge dielectric constant κ. No formation energy or thermal conductivity was compared.", "properties": {"density": {"bar": "met", "least_change_taken_as_resolved": "10%"}, "Young's modulus": {"bar": "missed, with an error in a change of 20%, against a bar of 13% and 44% for predicting no change", "least_change_taken_as_resolved": "22%"}, "refractive index": {"bar": "missed, with an error in a change of 11%, against a bar of 3.5% and 22% for predicting no change", "least_change_taken_as_resolved": "13%"}, "mean bond length": {"bar": "missed, with an error in a change of 2.7% among films, against a bar of 2% and 22% for predicting no change", "least_change_taken_as_resolved": "4%"}, "mean coordination number": {"bar": "missed, with an error in a change of 13% (15% among films), against a bar of 10% and 69% for predicting no change", "least_change_taken_as_resolved": "17%"}}, "failed": {"Tauc gap, between like materials": "an error in a change of 29%, against a bar of 9% and 24% for predicting no change"}}, "atoms_in_the_cell": {"As": 20, "Ge": 16, "Se": 29, "Te": 35}, "density_g_per_cm3": 4.874, "youngs_modulus_gpa": 17.886, "mean_coordination": 2.56, "mean_bond_length_angstrom": 2.539, "formation_energy_ev_per_atom": -0.006, "static_dielectric_constant": 20.648, "refractive_index": 3.409, "tauc_gap_ev": 0.921, "bulk_modulus_gpa": 14.309, "shear_modulus_gpa": 6.924, "electronic_dielectric_constant": 10.679, "hse06_gap_between_levels_at_gamma_ev": 1.013, "failures": [], "structure_from_the_learned_potential": {"cubic_cell_side_angstrom": 14.707, "positions_angstrom": {"As": [[6.372, 5.32, 11.139], [12.504, 14.276, 12.356], [8.39, 1.865, 6.883], [13.282, 5.243, 13.713], [3.585, 6.718, 10.763], [7.906, 12.611, 1.339], [12.714, 1.062, 7.002], [12.58, 11.904, 11.476], [5.992, 9.561, 1.322], [1.207, 13.085, 12.427], [12.271, 1.775, 14.489], [3.658, 7.975, 7.34], [14.495, 6.036, 10.616], [5.174, 1.649, 0.516], [12.533, 3.537, 10.905], [0.995, 11.772, 3.706], [6.876, 3.758, 6.27], [1.677, 6.116, 12.211], [10.991, 10.981, 4.652], [2.136, 9.996, 5.041]], "Ge": [[4.001, 6.562, 2.254], [1.338, 0.604, 5.29], [4.414, 14.099, 12.857], [6.75, 9.517, 8.068], [7.748, 12.604, 6.797], [3.95, 12.593, 7.056], [5.285, 3.903, 3.056], [0.718, 12.616, 0.107], [11.017, 7.608, 3.93], [9.238, 4.603, 9.084], [2.9, 1.356, 8.526], [7.463, 8.897, 11.895], [13.268, 0.023, 1.269], [8.411, 8.79, 1.419], [12.763, 1.635, 4.608], [5.315, 1.926, 11.378]], "Se": [[3.166, 1.367, 12.309], [4.761, 13.998, 0.481], [4.244, 1.822, 2.707], [7.225, 11.076, 13.109], [7.877, 12.391, 9.197], [8.661, 5.996, 10.932], [3.057, 1.96, 6.237], [12.126, 14.433, 3.347], [6.7, 3.436, 12.599], [6.638, 10.646, 5.961], [11.38, 3.081, 1.593], [5.118, 8.428, 3.239], [8.385, 2.379, 9.253], [6.188, 11.546, 2.632], [6.372, 14.51, 11.593], [10.095, 9.033, 5.669], [1.958, 11.126, 7.156], [5.553, 5.159, 1.055], [0.192, 11.274, 11.255], [7.445, 3.494, 3.971], [9.893, 12.872, 5.776], [13.046, 12.47, 0.426], [11.578, 4.611, 8.934], [3.088, 13.81, 9.079], [5.895, 7.301, 7.758], [11.25, 4.51, 12.688], [3.75, 5.252, 4.252], [3.359, 12.016, 12.431], [0.246, 2.256, 3.906]], "Te": [[1.157, 0.196, 1.223], [2.882, 9.058, 9.725], [14.551, 2.932, 13.972], [14.279, 3.139, 7.533], [8.692, 5.627, 6.76], [12.645, 8.955, 2.476], [9.791, 11.025, 13.128], [9.987, 10.952, 2.01], [9.944, 13.846, 12.789], [11.32, 1.132, 10.574], [12.492, 5.405, 1.493], [11.942, 8.222, 8.523], [9.127, 7.78, 13.837], [5.306, 7.211, 12.799], [6.381, 0.118, 6.684], [2.934, 13.498, 4.263], [8.115, 14.707, 2.888], [9.149, 10.164, 9.089], [10.922, 3.523, 4.995], [0.025, 8.407, 5.262], [2.005, 10.811, 1.472], [14.516, 13.933, 6.896], [1.515, 6.66, 1.405], [2.626, 5.624, 7.77], [1.437, 8.201, 13.844], [12.505, 5.763, 5.131], [7.824, 1.749, 0.808], [0.241, 7.021, 7.98], [5.157, 10.76, 9.755], [13.165, 10.569, 7.618], [8.812, 6.679, 2.901], [12.902, 8.043, 11.146], [0.796, 2.296, 9.804], [11.741, 12.459, 9.035], [4.916, 2.926, 9.058]]}}, "structure_relaxed_by_dft": {"cubic_cell_side_angstrom": 14.749, "positions_angstrom": {"As": [[6.388, 5.351, 11.131], [12.332, 14.319, 12.377], [8.39, 1.918, 6.888], [13.385, 5.147, 13.676], [3.64, 6.9, 10.747], [7.898, 12.717, 1.371], [12.752, 0.922, 6.972], [12.528, 11.971, 11.384], [5.994, 9.624, 1.143], [1.114, 13.169, 12.504], [12.237, 1.721, 14.547], [3.658, 8.008, 7.341], [14.485, 5.995, 10.793], [5.106, 1.716, 0.537], [12.431, 3.333, 10.927], [1.201, 11.799, 3.709], [6.936, 3.837, 6.268], [1.797, 6.139, 12.219], [10.985, 10.974, 4.592], [2.325, 10.073, 5.162]], "Ge": [[4.015, 6.582, 2.293], [1.398, 0.502, 5.265], [4.353, 14.148, 12.916], [6.983, 9.5, 8.077], [7.743, 12.658, 6.74], [4.256, 12.616, 7.471], [5.371, 3.946, 3.085], [0.654, 12.507, 0.1], [10.946, 7.606, 3.807], [9.301, 4.652, 9.119], [2.845, 1.298, 8.616], [7.642, 9.019, 11.886], [13.247, 14.674, 1.222], [8.392, 8.834, 1.388], [12.783, 1.566, 4.581], [5.268, 1.944, 11.433]], "Se": [[3.122, 1.383, 12.373], [4.655, 14.094, 0.507], [4.261, 1.881, 2.768], [7.263, 11.06, 13.323], [7.928, 12.498, 9.142], [8.707, 5.95, 11.037], [3.005, 1.914, 6.33], [12.123, 14.389, 3.313], [6.644, 3.482, 12.629], [6.626, 10.695, 5.961], [11.488, 3.05, 1.693], [5.01, 8.58, 3.11], [8.32, 2.486, 9.26], [6.117, 11.581, 2.521], [6.38, 14.605, 11.762], [10.045, 9.024, 5.568], [2.133, 11.323, 7.198], [5.6, 5.217, 1.075], [0.137, 11.617, 10.959], [7.536, 3.471, 3.984], [9.883, 12.903, 5.727], [13.026, 12.402, 0.383], [11.642, 4.537, 8.978], [3.136, 13.842, 9.336], [5.88, 7.34, 7.834], [11.285, 4.498, 12.697], [3.906, 5.317, 4.352], [3.262, 12.086, 12.471], [0.241, 2.16, 3.916]], "Te": [[1.101, 0.088, 1.164], [2.88, 9.241, 9.668], [14.552, 2.799, 13.967], [14.255, 3.042, 7.539], [8.774, 5.691, 6.795], [12.476, 8.951, 2.294], [9.842, 11.005, 13.262], [9.999, 11.015, 1.966], [9.9, 13.848, 13.261], [11.009, 1.105, 10.672], [12.649, 5.342, 1.447], [12.052, 8.342, 8.545], [9.194, 7.838, 13.866], [5.44, 7.31, 12.736], [6.352, 0.165, 6.714], [3.083, 13.565, 4.197], [8.004, 0.017, 2.978], [9.522, 10.41, 8.966], [11.06, 3.53, 5.227], [0.129, 8.626, 5.47], [2.075, 10.767, 1.442], [14.627, 13.899, 6.908], [1.521, 6.509, 1.464], [2.649, 5.658, 7.869], [1.509, 8.088, 13.97], [12.534, 5.852, 4.987], [7.749, 1.744, 0.874], [0.257, 6.993, 8.304], [5.283, 10.886, 9.658], [13.368, 10.477, 7.261], [8.737, 6.658, 2.817], [12.947, 8.098, 11.186], [0.7, 2.199, 9.827], [11.684, 12.466, 8.972], [4.852, 2.902, 9.109]]}}, "run_times": ["melt and quench on a learned NEP in LAMMPS, and an anneal on PET-MAD-S 1.6, 6 runs (100 atoms): 865 to 909 s each on 4 vCPUs (AMD EPYC).", "r²SCAN+rVV10 relaxation in VASP, 6 runs (100 atoms): 385 to 2,395 s each on 16 vCPUs (AMD EPYC, Intel Xeon).", "r²SCAN response to a field in VASP, 4 runs (100 atoms): 1,505 to 2,871 s each on 16 vCPUs (AMD EPYC, Intel Xeon).", "r²SCAN+rVV10 force constants in VASP, 4 runs (100 atoms): 593 to 623 s each on 16 vCPUs (AMD EPYC, Intel Xeon).", "r²SCAN+rVV10 elastic constants in VASP, 6 runs (100 atoms): 704 to 1,645 s each on 16 vCPUs (AMD EPYC, Intel Xeon).", "HSE06 levels in VASP, 4 runs (100 atoms): 209 to 255 s each on 16 vCPUs (AMD EPYC, Intel Xeon).", "r²SCAN optical spectrum in VASP, 4 runs (100 atoms): 601 to 1,077 s each on 16 vCPUs (AMD EPYC)."]}